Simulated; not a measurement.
{"formula": "UNpGa", "space_group": "P-1", "property": "plasma frequency and Fermi velocity", "method": {"name": "r²SCAN", "program": "The DFT code and BoltzTraP2 26.3.1", "known_error": "In our tests on 28 metals, its plasma frequencies missed the measured ones by 13% in the median and were mostly too high, most of all in the magnets Fe and FeSn, at 1.7 and 2.6 times the measured."}, "notes": ["BoltzTraP2 interpolated the bands from 10914 irreducible k-points. The sums over the Fermi surface are at 300 K, without spin–orbit coupling. The plasma frequency is Drude's, unscreened. All electrons are taken to have one mean free path λ, which isn't calculated. Correlations that make electrons heavier are left out.", "In reality an actinide's 5f bands are much changed by spin–orbit coupling and by correlation, which are left out, so these figures are only a rough guide wherever those bands reach the Fermi level.", "These are the figures of the magnetic order that is given, and can change much with that order.", "The remaining notes are on the crystal's structure and ground state.", "A partly filled 5f shell has several states in r²SCAN, and a calculation can end in one that is up to 0.1 eV per atom above the lowest, with another gap and another ranking of the magnetic orders. In our tests, r²SCAN's volumes for metals with moments on uranium, plutonium or americium ran from 6% too small to 15% too large. An order of the 5f electrons can distort a crystal far more here than it really does: in our tests it strained a cubic one by 3.5%.", "The ground state's moments on neptunium are the spins alone, without the orbital moments that spin–orbit coupling brings. The real moments on neptunium, and their order, may be quite different, and in many such metals they vanish.", "DFT can miss strong correlation in the 5f bands of uranium and neptunium, so the real states at the Fermi level may be quite different.", "r²SCAN can give a metal moments that are too large, or that the real one lacks, and can choose the wrong order."], "values": {"plasma_frequency_eV": 2.0, "rms_fermi_velocity_1e5_m_per_s": 1.61, "resistivity_times_mean_free_path_1e-16_ohm_m2": 21.7, "lowest_plasma_frequency_eV": 1.59, "highest_plasma_frequency_eV": 2.39, "resistivity_times_mean_free_path_along_best_axis_1e-16_ohm_m2": 16.1, "resistivity_times_mean_free_path_along_worst_axis_1e-16_ohm_m2": 32.6}, "structure": {"cell": {"a": 3.708, "b": 4.875, "c": 6.851, "alpha": 86.72, "beta": 74.41, "gamma": 88.99}, "sites": [["U", "2i", 0.1046, 0.2253, 0.2957], ["Np", "2i", 0.2676, 0.7529, 0.963], ["Ga", "2i", 0.4149, 0.2763, 0.6689]], "relaxed_in": "r²SCAN", "starting_structure": "a guess, made by putting other elements into another crystal's structure, and relaxing or resizing it with learned potentials"}, "ground_state": {"method": "r²SCAN", "program": "dft", "energy_above_hull_meV_per_atom": 89, "magnetic_order": "antiferromagnetic"}, "notes_on_the_results": {"notes": ["The plasma frequency is 2.39 eV at 11° from b, 1.95 at 12° from the normal to the bc plane and 1.59 at 7° from c, with a root mean square of 2.00. On their own k-mesh, these sums have 1.18 states per eV and atom at the Fermi level.", "The resistivity times λ is 16.1 × 10⁻¹⁶ Ω m² at 15° from b, 21.9 at 16° from the normal to the bc plane and 32.6 at 6° from c, with a harmonic mean of 21.7.", "The remaining notes are on the crystal's structure and ground state.", "The crystal's relaxation began in space group Cmcm with 6 atoms in the primitive cell, and didn't keep that symmetry."]}, "run_times": {"this_property": ["r²SCAN single point with band energies, 35 runs (12 atoms, 480 k-points, spin-polarised): from 4.4 min to 31 min (both of those: bands at 574 k-points) on 16 vCPUs, summing to 4.9 h.", "BoltzTraP2, band interpolation and Boltzmann transport, 3 runs (12 atoms, 26 bands): from 6 s (170 irreducible k-points) to 12 s (1,321 irreducible k-points) on 4 vCPUs (AMD EPYC), summing to 25 s.", "BoltzTraP2, band interpolation and Boltzmann transport, 2 runs (12 atoms, 26 bands): 41 s (3,781 irreducible k-points) and 4.8 min (10,914 irreducible k-points) on 32 vCPUs.", "Together these used 82 vCPU-hours."]}}